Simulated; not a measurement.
{"formula": "LaSbO4", "space_group": "P2_1/c", "property": "Mössbauer parameters", "of": {"nucleus": "121Sb"}, "method": {"name": "r²SCAN", "program": "our DFT code", "known_error": "In our tests its isomer shifts missed 16 measured ones by 0.5 mm/s on average, and its quadrupole couplings missed 83 measured ones of various elements, three of them Sb's, by 10% in the median."}, "notes": ["The parameters are for atoms at rest. Velocities are for the γ ray of 37.13 keV. The coupling is eQVzz, for the ground level's tabulated quadrupole moment Q of −543 mb (Stone, IAEA, INDC(NDS)-0833, 2021).", "The isomer shift is against InSb, from the density at the nucleus by a straight line that is fitted to the measured shifts of 16 sites. In our tests that line put InSb itself at +0.47 mm/s, and not at zero. How well it ranks similar crystals hasn't been tested.", "Spin–orbit coupling is left out, which can move the gradients at and beside Sb. In our tests it moved some heavy elements' by next to nothing, and Bi's in Bi₂Se₃ by over half.", "Where the asymmetry is near 1, the signs and Vzz's axis say little.", "The remaining notes are on the crystal's structure and ground state.", "The gap in r²SCAN is typically 20 to 30% too narrow, by our tests."], "caution": "The crystal's structure or ground state is in some doubt; see the notes after the results.", "values": {"sites": {"Sb": {"isomer_shift_mm_per_s": 7.99, "quadrupole_coupling_mm_per_s": -1.61, "Vzz_1e21_V_per_m2": 3.67, "asymmetry": 0.82, "Vzz_axis": "towards a neighbouring O"}}}, "structure": {"cell": {"a": 5.421, "b": 5.095, "c": 13.672, "beta": 109.52}, "sites": [["La", "4e", 0.1553, 0.1994, 0.1638], ["Sb", "4e", 0.4189, 0.2485, 0.4306], ["O", "4e", 0.0877, 0.1244, 0.333], ["O", "4e", 0.2563, 0.5638, 0.4722], ["O", "4e", 0.3632, 0.0714, 0.5552], ["O", "4e", 0.4948, 0.1045, 0.8136]], "relaxed_in": "r²SCAN", "starting_structure": "a calculated one from the Materials Project"}, "ground_state": {"method": "r²SCAN", "program": "our DFT code", "energy_above_hull_meV_per_atom": 0, "magnetic_order": "none"}, "notes_on_the_results": {"notes": ["By Löwdin's projections, Sb's valence shell holds 0.98 s and 1.78 p electrons, of which the p orbital along the axis of Vzz holds 0.59 electrons, and the two across it 0.59 each on average. These counts move charge from anions to cations, so they compare only between sites with like neighbours, and to about 0.03 electron. In our tests an imbalance of under 0.2 electron followed the gradient poorly. In a few test crystals an s electron was worth about −19 mm/s of shift, and a p electron +1.", "The remaining notes are on the crystal's structure and ground state.", "Only estimates put some other structures of this formula higher, so one may still be lower. They rest partly on a stored DFT result in ABINIT's r²SCAN, shifted by a fit to the scale of our DFT code's r²SCAN, and partly on a structure that a learned potential relaxed, and DFT didn't."]}, "run_times": {"this_property": ["Our DFT code, r²SCAN single point with electric field gradients (24 atoms, 100 k-points): 9 s on 16 vCPUs (AMD EPYC).", "Our DFT code, r²SCAN single point (24 atoms, 100 k-points): 11 s on 16 vCPUs (AMD EPYC).", "Together these used 5.3 vCPU-minutes."]}}